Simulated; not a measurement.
{"formula": "Zr5Si2Bi", "space_group": "I4/mcm", "property": "relaxed structure and formation energy", "method": {"name": "r²SCAN", "program": "our DFT code", "known_error": "On alloys and other crystals with few anions or none in our tests, it missed measured formation enthalpies by 0.05 eV per atom and volumes by 1.5% on average. Its competing phases and elements may have used any of our builds. Put on one zero, their energies agreed within 0.13 meV per atom in nine of ten, but about one magnetic run in fifty ended in another state."}, "notes": ["A learned potential took the relaxation's first steps, and DFT finished it. No distortion of lower symmetry was looked for, except any that an order of spins or orbitals brings, so the crystal may be unstable against one.", "The values with spin–orbit coupling rest on a further run, with no atom moved. All the others leave it out. In our tests on six compounds, our DFT code and VASP differed by 0.01 eV per atom on average in the coupling's effect on the formation energy.", "The hull is built from a list of measured and predicted phases of these elements, in the same method. Most of those were relaxed by a learned potential and then loosely by DFT, which in a few left the potential's cell as it was.", "In our tests the cohesive energies of 22 transition metals missed by 0.4 eV per atom on average, and a compound carries its elements' errors in proportion.", "Without spin–orbit coupling, which lowers free atoms of Tl, Pb, Bi and Po, the cohesive energy is too high.", "The states at the Fermi level are averaged over about 0.1 eV.", "A label such as Zr1 counts that element's sites, in the structure's order.", "The formation energy is relative to ω-Zr (lower in r²SCAN than its usual form), diamond Si and rhombohedral Bi.", "Our list of phases has no other structure of this formula, so none was compared."], "values": {"formation_energy_eV_per_atom": -0.776, "energy_above_hull_meV_per_atom": 0, "cohesive_energy_eV_per_atom": 5.78, "band_gap_eV": 0.0, "states_at_fermi_level_per_eV_per_atom": 0.77, "unenhanced_sommerfeld_coefficient_mJ_per_K2_per_mol_of_atoms": 1.81, "density_g_per_cm3": 7.25, "volume_Å3_per_atom": 20.66, "magnetic_order": "none", "formation_energy_with_spin_orbit_eV_per_atom": -0.763, "band_gap_with_spin_orbit_eV": 0.0, "states_at_fermi_level_with_spin_orbit_per_eV_per_atom": 0.77, "dimensions_of_bonding": 3, "is_polar": false, "nearest_neighbours_Å": {"Si–Si": 2.58, "Zr–Si": 2.75, "Zr–Bi": 3.03}, "neighbours": {"Zr1": "4 Si at 2.79 Å, 8 Zr at 3.21 Å and 2 Bi at 3.27 Å", "Zr2": "3 Si (1 at 2.75 and 2 at 2.77 Å), 2 Bi at 3.03 Å and 11 Zr at 3.21 to 3.76 Å", "Si": "1 Si at 2.58 Å and 8 Zr (2 at 2.75, 4 at 2.77 and 2 at 2.79 Å)", "Bi": "10 Zr (8 at 3.03 and 2 at 3.27 Å)"}, "lowest_mixture_of_other_formulas": [{"formula": "Zr6SiBi2", "space_group": "P-62m", "share_of_atoms": 0.45, "formation_energy_eV_per_atom": -0.606, "structure_is_by_analogy": true}, {"formula": "Zr3Si2", "space_group": "P4/mbm", "share_of_atoms": 0.438, "formation_energy_eV_per_atom": -0.928, "structure_is_from": "the Materials Project"}, {"formula": "Zr5Si2Bi2", "space_group": "Cmce", "share_of_atoms": 0.113, "formation_energy_eV_per_atom": -0.753, "structure_is_from": "Alexandria"}], "energy_above_that_mixture_meV_per_atom": -12}, "structure": {"cell": {"a": 7.107, "c": 13.085}, "sites": [["Zr", "4c", 0, 0, 0], ["Zr", "16l", 0.1653, 0.6653, 0.1377], ["Si", "8h", 0.3714, 0.8714, 0], ["Bi", "4a", 0, 0, 0.25]], "relaxed_in": "r²SCAN", "before_relaxation": {"source": "a calculated one from the Alexandria database", "space_group": "I4/mcm", "cell": {"a": 7.131, "c": 13.092}, "sites": [["Zr", "4c", 0, 0, 0], ["Zr", "16l", 0.1649, 0.6649, 0.1377], ["Si", "8h", 0.3707, 0.8707, 0], ["Bi", "4a", 0, 0, 0.25]]}}, "notes_on_the_results": {"notes": ["The relaxed crystal is itself among the listed phases, one from Alexandria.", "No lower state came from starting with parallel or opposed spins."]}, "run_times": {"relaxation_and_ground_state": ["The learned potential PET-MAD, first guess at the structure, which DFT may not use (16 atoms): 10 s on 4 vCPUs (Intel Xeon).", "Our DFT code, r²SCAN single point, 7 runs (16 atoms): from 11 s (5×5×5 k-mesh, light settings) to 39 s (5×5×5 k-mesh, spin-polarised, light settings) on 4 vCPUs (AMD EPYC), summing to 3.0 min.", "Our DFT code, r²SCAN single point, 4 runs (16 atoms, 5×5×5 k-mesh, spin-polarised, light settings): 13 to 26 s each on 16 vCPUs (AMD EPYC), summing to 68 s.", "Our DFT code, r²SCAN relaxation (16 atoms, 147 k-points, 6 steps): 11 s on 16 vCPUs (AMD EPYC).", "Our DFT code, r²SCAN single point with band energies (16 atoms, 147 k-points, bands at 90 k-points): 14 s on 16 vCPUs (AMD EPYC).", "Our DFT code, r²SCAN single point with density of states (16 atoms, 75 k-points, 600-point k-mesh for the density of states): 15 s on 16 vCPUs (AMD EPYC).", "Our DFT code, r²SCAN+SOC single point with density of states (16 atoms, 75 k-points, 600-point k-mesh for the density of states): 38 s on 16 vCPUs (AMD EPYC).", "Together these used 51 vCPU-minutes."]}}